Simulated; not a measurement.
{"formula": "V6CoPd", "space_group": "Pm-3", "property": "electric field gradients and quadrupole couplings", "method": {"name": "r²SCAN", "program": "dft", "known_error": "In our tests on 74 crystals, none a known magnet or with a U, 83 quadrupole couplings lay typically 10% from the measured ones, but small ones can be far off, and in four salts with nearly degenerate d orbitals Fe's Mössbauer splittings were mostly 1.6 to 3 times too large."}, "notes": ["The gradients are for atoms at rest. Vzz is the tensor's principal value of largest size. A coupling is the size of eQVzz/h, for the isotope's tabulated quadrupole moment Q (Stone, IAEA, INDC(NDS)-0833, 2021).", "The gradients are those of the magnetic state, whose order, uneven filling of the orbitals or slight distortion can give a site a gradient or an asymmetry that the structure's symmetry forbids. Where it makes a site's atoms differ, the largest is given. An NQR line leaves out the hyperfine field of that order, which would split it.", "The remaining notes are on the crystal's structure and ground state.", "r²SCAN puts the magnetic metals Cr, Fe and Co too low in energy beside many of their compounds, so one that has been made can seem unstable, most of all where that element is among its competing phases.", "r²SCAN can give a metal moments that are too large, or that the real one lacks, and can choose the wrong order."], "values": {"sites": {"V": {"Vzz_1e21_V_per_m2": 2.56, "asymmetry": 0.16, "Vzz_axis": "along ⟨100⟩ (towards a neighbouring V)", "isotope": "51V", "quadrupole_coupling_size_MHz": 3.22, "highest_NQR_line_MHz": 0.689}, "Co": {"Vzz_1e21_V_per_m2": 0.0}, "Pd": {"Vzz_1e21_V_per_m2": 0.0}}}, "structure": {"cell": {"a": 4.705}, "sites": [["V", "6f", 0.2437, 0, 0.5], ["Co", "1a", 0, 0, 0], ["Pd", "1b", 0.5, 0.5, 0.5]], "relaxed_in": "r²SCAN", "starting_structure": "a calculated one, made by putting other elements into a structure from the Materials Project or the Crystallography Open Database and relaxing it with the learned potential PET-OMat"}, "ground_state": {"method": "r²SCAN", "program": "dft", "energy_above_hull_meV_per_atom": 26, "magnetic_order": "ferromagnetic"}, "notes_on_the_results": {"notes": ["By Löwdin's projections, V's d orbitals hold 4.01 electrons, and dxy + dx²−y² − (dxz + dyz)/2 − dz² is −0.37, with z along the axis of Vzz. These counts move charge from anions to cations, so they compare only between sites with like neighbours, and to about 0.03 electron. A positive imbalance makes Vzz more positive, but uneven p orbitals, which aren't counted, often outweigh it."]}, "run_times": {"this_property": ["r²SCAN single point with electric field gradients, 2 runs (8 atoms, spin-polarised): 31 s (2,000 k-points) and 53 s (4,000 k-points) on 16 vCPUs (AMD EPYC).", "r²SCAN single point (8 atoms, 864 k-points, spin-polarised): 66 s on 4 vCPUs (AMD EPYC).", "Together these used 27 vCPU-minutes."]}}